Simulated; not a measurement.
{"formula": "ScTa4C5", "space_group": "R-3m", "property": "relaxed structure and formation energy", "method": {"name": "r²SCAN", "program": "dft", "known_error": "On alloys and other crystals with few anions or none in our tests, it missed measured formation enthalpies by 0.05 eV per atom and volumes by 1.5% on average. Its competing phases and elements may have used any of our builds. Put on one zero, their energies agreed within 0.13 meV per atom in nine of ten, but about one magnetic run in fifty ended in another state."}, "notes": ["A learned potential took the relaxation's first steps, and DFT finished it. No distortion of lower symmetry was looked for, except any that an order of spins or orbitals brings, so the crystal may be unstable against one.", "The values with spin–orbit coupling rest on a further run, with no atom moved. All the others leave it out.", "The hull is built from a list of measured and predicted phases of these elements, in the same method. Most of those were relaxed by a learned potential and then loosely by DFT, which in a few left the potential's cell as it was.", "In our tests the cohesive energies of 22 transition metals missed by 0.4 eV per atom on average, and a compound carries its elements' errors in proportion.", "The states at the Fermi level are averaged over about 0.1 eV.", "A label such as Ta1 counts that element's sites, in the structure's order.", "The formation energy is relative to hcp Sc (ferromagnetic in r²SCAN, unlike the real metal; the moments lower that metal by about 40 meV per Sc atom), bcc Ta and graphite."], "values": {"formation_energy_eV_per_atom": -0.759, "energy_above_hull_meV_per_atom": 34, "cohesive_energy_eV_per_atom": 8.15, "band_gap_eV": 0.0, "states_at_fermi_level_per_eV_per_atom": 0.26, "unenhanced_sommerfeld_coefficient_mJ_per_K2_per_mol_of_atoms": 0.62, "density_g_per_cm3": 12.14, "volume_Å3_per_atom": 11.33, "magnetic_order": "none", "formation_energy_with_spin_orbit_eV_per_atom": -0.753, "band_gap_with_spin_orbit_eV": 0.0, "states_at_fermi_level_with_spin_orbit_per_eV_per_atom": 0.26, "dimensions_of_bonding": 3, "is_polar": false, "nearest_neighbours_Å": {"Ta–C": 2.19, "Sc–C": 2.32}, "neighbours": {"Sc": "6 C at 2.32 Å, 6 Sc at 3.17 Å and 6 Ta at 3.20 Å [ScC₆ octahedron, angles 86 to 94°]", "Ta1": "6 C (3 at 2.23 and 3 at 2.24 Å) and 12 Ta (3 at 3.14, 6 at 3.17 and 3 at 3.18 Å) [TaC₆ octahedron]", "Ta2": "6 C (3 at 2.19 and 3 at 2.25 Å), 9 Ta (6 at 3.17 and 3 at 3.18 Å) and 3 Sc at 3.20 Å [TaC₆ octahedron]", "C1": "6 Ta at 2.23 Å", "C2": "6 Ta (3 at 2.24 and 3 at 2.25 Å)", "C3": "3 Ta at 2.19 Å and 3 Sc at 2.32 Å"}, "lowest_mixture_of_other_formulas": [{"formula": "ScTa5C6", "space_group": "C2/m", "share_of_atoms": 0.6, "formation_energy_eV_per_atom": -0.783, "structure_is_from": "Alexandria"}, {"formula": "ScTa3C4", "space_group": "Cmmm", "share_of_atoms": 0.4, "formation_energy_eV_per_atom": -0.808, "structure_is_from": "Alexandria"}], "energy_above_that_mixture_meV_per_atom": 34}, "structure": {"cell": {"a": 3.171, "c": 39.051}, "sites": [["Sc", "3a", 0, 0, 0], ["Ta", "6c", 0, 0, 0.1993], ["Ta", "6c", 0, 0, 0.4007], ["C", "3b", 0, 0, 0.5], ["C", "6c", 0, 0, 0.101], ["C", "6c", 0, 0, 0.297]], "relaxed_in": "r²SCAN", "before_relaxation": {"source": "a calculated one, made by putting other elements into a structure from the Materials Project or the Crystallography Open Database and relaxing it with the learned potential PET-OMat", "space_group": "R-3m", "cell": {"a": 3.183, "c": 39.101}, "sites": [["Sc", "3a", 0, 0, 0], ["Ta", "6c", 0, 0, 0.1997], ["Ta", "6c", 0, 0, 0.4007], ["C", "3b", 0, 0, 0.5], ["C", "6c", 0, 0, 0.1009], ["C", "6c", 0, 0, 0.2972]]}}, "notes_on_the_results": {"notes": ["Through its 6 C, Sc shares edges with 6 Sc and 6 Ta, and corners with 6 Ta. Through its 6 C, Ta1 shares edges with 12 Ta, and corners with 6 Ta (Ta–C–Ta 180°). Through its 6 C, Ta2 shares edges with 3 Sc and 9 Ta, and corners with 3 Sc and 3 Ta (Ta–C–Ta 180°).", "Another structure of this formula, one from our own calculations in space group I4/m, lies 33 meV per atom below the crystal. That structure has a formation energy of −0.792 eV per atom and 11.2 Å³ per atom, and is listed with 10 atoms in its primitive cell. On its own mesh of k-points, that structure's gap is zero in r²SCAN.", "No lower state came from starting with parallel spins."]}, "run_times": {"relaxation_and_ground_state": ["The learned potential PET-MAD, first guess at the structure, which DFT may not use (10 atoms): 12 s on 4 vCPUs (Intel Xeon).", "r²SCAN single point, 5 runs (10 atoms): from 4 s (100 k-points, spin-polarised) to 17 s (1,024 k-points) on 4 vCPUs, summing to 37 s.", "r²SCAN relaxation (10 atoms, 361 k-points, 6 steps): 16 s on 4 vCPUs (Intel Xeon Platinum 8488C).", "r²SCAN single point with band energies (10 atoms, 400 k-points, bands at 196 k-points): 11 s on 4 vCPUs (Intel Xeon 6975P-C).", "r²SCAN single point with density of states (10 atoms, 196 k-points, 1,568-point k-mesh for the density of states): 14 s on 4 vCPUs (Intel Xeon Platinum 8488C).", "r²SCAN+SOC single point with density of states (10 atoms, 196 k-points, 1,568-point k-mesh for the density of states): 4 s on one H100 GPU.", "Together these used 6.0 vCPU-minutes and 4 s of an H100."]}}